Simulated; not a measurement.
{"formula": "As2O5", "space_group": "P2_12_12_1", "property": "point defect", "of": {"defect": "W on As's site", "site": ["As", "4a", 0.1221, 0.6528, 0.902]}, "method": {"name": "HSE06 supercell at one k-point, with the atoms held where r²SCAN left them after a search in PBEsol, and corrected for its size", "program": "VASP 6.6.1, with our DFT code for the band gap and the permittivities, and pydefect 0.10.1 for the correction"}, "notes": ["Charges from +1 to −1 were calculated, in a supercell of 84 atoms whose images lie 9.7 Å apart. There, at one mean-value k-point, away from Γ, VASP relaxed eleven defect structures with PBEsol, and then, with r²SCAN, the best at each charge that the defect held. A relaxation stops, often at its first step in the second functional, once it is predicted to gain under 4 meV more in the first or 8 meV in the second, and that gain is counted. One that runs out of steps may have up to 50 meV left. The size correction (after Kumagai and Oba) uses a static permittivity of 7.9 to 10.5 by axis. Of two sites it is on the one that is lowest at a charge of +1, by 0.59 eV in PBEsol. Its other charges were started only there, and on another site its levels may differ.", "Only the nearest neighbours are listed, so longer bonds may be left out.", "Spin–orbit coupling is left out, though it is strong in the 5d shell of W, so any level or spin that involves that shell is less sure.", "The remaining notes are on the crystal's structure and ground state.", "The gap in r²SCAN is typically 20 to 30% too narrow, by our tests."], "caution": "Some of these results are doubtful; see the notes after them.", "values": {"host_band_gap_eV": 3.77, "stable_charges": [1, 0], "further_charges_may_be_stable": true, "transition_levels": [{"charges": "+1/0", "above_valence_band_eV": 3.08, "below_conduction_band_eV": 0.69}]}, "structure": {"cell": {"a": 4.643, "b": 8.49, "c": 8.692}, "sites": [["As", "4a", 0.1156, 0.0326, 0.284], ["As", "4a", 0.1221, 0.6528, 0.902], ["O", "4a", 0.0492, 0.0049, 0.4748], ["O", "4a", 0.0965, 0.3161, 0.5408], ["O", "4a", 0.1392, 0.1088, 0.7538], ["O", "4a", 0.1755, 0.52, 0.3306], ["O", "4a", 0.2109, 0.2233, 0.2525]], "relaxed_in": "r²SCAN", "starting_structure": "a measured one from the Crystallography Open Database"}, "ground_state": {"method": "r²SCAN", "program": "our DFT code", "energy_above_hull_meV_per_atom": 0, "magnetic_order": "none"}, "notes_on_the_results": {"notes": ["VASP then ran HSE06 on three of the defect's structures and on the perfect cell, with the atoms held. Those are the states that were stable in r²SCAN or might become so, with any other spin that lay lowest in PBEsol but that neither of the two could hold, and the hybrid hasn't tested any other charge. The valence-band top is the perfect cell's highest level, moved by r²SCAN's step from its k-point to the true top, and the gap of 3.8 eV is HSE06's by our DFT code.", "As the Fermi level rises through the gap, the defect's charge goes from +1 to 0. (+1/0) lies 3.08 eV above the valence-band top and 0.69 eV below the conduction-band bottom. No negative state was found to be stable in the gap (but no starting structure put a second electron into the first one's distortion).", "Counting from the valence-band top, the study from r²SCAN's energies, in the same gap, has (+1/0) at 2.84 eV. That study's energy at a charge of 0 isn't plain r²SCAN's, whose self-interaction tends to spread a carrier. The trapped electron's energy is taken from its orbital, as calculated in the same structure without that carrier.", "At a charge of +1, it has 6 O at 1.85 to 1.93 Å, where As had 6 O at 1.79 to 1.86 Å. At a charge of 0, with one unpaired electron and 85% of the atoms' spin on one W, it has 6 O at 1.87 to 1.97 Å, where As had 6 O at 1.79 to 1.86 Å.", "With self-interaction taken out, the study in r²SCAN traps an electron 0.93 eV from the conduction-band bottom, at a charge of 0. Methods can differ by half an eV or more on such a carrier, even on one structure.", "Where W has a partly filled d or f shell, its levels are less sure, since its structures and spins come from semilocal functionals, and a hybrid too can misplace such a shell. At a charge of −1 the extra electrons spread widely from each of the search's usual starting structures that settled in PBEsol, whose conduction band lies too low. So four distorted starting structures were relaxed again at a k-point where that band lies 0.84 eV higher. None gave a settled structure with those electrons localised in the gap. A DX centre isn't ruled out.", "HSE06 often makes so wide a gap too narrow, by a few tenths of an eV or, in the widest, by over 2 eV, so levels may lie further from one edge or both than is given, and one just inside the true gap may be missed."], "on_the_method": {"known_error": "Twenty donors' levels were 0.13 eV from measured ones on average, but the eight deeper than 0.1 eV were 0.3 off and the worst 1.2."}}, "run_times": {"this_property": ["Our DFT code, r²SCAN single point (28 atoms, 45 k-points): 20 s on 4 vCPUs (Intel Xeon).", "Our DFT code, HSE06 single point (28 atoms, 45 k-points): 86 s on 16 vCPUs (AMD EPYC).", "Our DFT code, r²SCAN single point with band energies (28 atoms, 72 k-points, bands at 4 k-points): 37 s on 4 vCPUs (Intel Xeon).", "Our DFT code, r²SCAN DFPT Γ-point phonons, permittivity and Born charges with their ground state (28 atoms, 54 k-points, further k-points of its own for the field's response): 2.8 min on 16 vCPUs (AMD EPYC).", "pydefect, finite-size charge corrections, 17 runs: 2 to 5 s each on 4 vCPUs (AMD EPYC), summing to 49 s.", "Its runs, timed or not, include those on the perfect crystal, and the semilocal search for the defect's structures."]}}